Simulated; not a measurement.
{"formula": "PdInSb", "space_group": "P4_2/mmc", "property": "band gap", "method": {"name": "HSE06, without phonons or spin–orbit coupling, but for the values that name the coupling", "program": "dft", "known_error": "In our tests HSE06 closed several narrow gaps, of up to 0.3 eV, and an optical one of 0.75 eV. A zero can also be false where the real crystal has a lower symmetry."}, "values": {"band_gap_eV": 0.0, "band_gap_with_spin_orbit_eV": 0.0}, "structure": {"cell": {"a": 4.562, "c": 6.559}, "sites": [["Pd", "2c", 0, 0.5, 0], ["In", "2e", 0, 0, 0.25], ["Sb", "2f", 0.5, 0.5, 0.25]], "relaxed_in": "r²SCAN", "starting_structure": "a calculated one from the Alexandria database"}, "ground_state": {"method": "r²SCAN", "program": "dft", "energy_above_hull_meV_per_atom": 41, "band_gap_eV": 0.0, "band_gap_with_spin_orbit_eV": 0.0, "magnetic_order": "none"}, "notes_on_the_results": {"notes": ["When HSE06 is made self-consistent with spin–orbit coupling, there is still no gap."]}, "run_times": {"this_property": ["HSE06 single point with band energies (6 atoms, 108 k-points, bands at 6 k-points): 16 s on 16 vCPUs (AMD EPYC).", "r²SCAN+SOC single point with band energies (6 atoms, 192 k-points, with a search for the band edges over many further k-points): 5 s on 16 vCPUs (AMD EPYC).", "HSE06+SOC single point with band energies (6 atoms, 108 k-points, bands at 1 k-point): 86 s on 16 vCPUs (AMD EPYC).", "Together these used 29 vCPU-minutes."]}}